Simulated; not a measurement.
{"formula": "Co25Ni4", "space_group": "I-43m", "property": "Bader charges", "method": {"name": "r²SCAN, with Bader's analysis of the density", "program": "our DFT code", "known_error": "In our tests on over 100 crystals, our DFT code's and VASP's mean charges of an element differed by 0.01 e in the median, and by about 0.3 e at most, in perchlorates, where our DFT code's match a calculation with all the electrons."}, "notes": ["Sites are numbered by element in the order of the structure's list, and are given only where an element's atoms differ by 0.05 e or more.", "A Bader charge is not an oxidation state: in a salt it's usually smaller, and in an alloy it also counts how the atoms share the space.", "Our own script averages the atoms' charges, and gives any maximum of the density on a bond between two like atoms of a non-metal or metalloid to those atoms.", "Electrons between the atoms, as in an electride, count as an atom's unless the density has a maximum there.", "The remaining notes are on the crystal's structure and ground state.", "r²SCAN puts the magnetic metals Cr, Fe and Co too low in energy beside many of their compounds, so one that has been made can seem unstable, most of all where that element is among its competing phases.", "r²SCAN can give a metal moments that are too large, or that the real one lacks, and can choose the wrong order."], "structure": {"cell": {"a": 8.57}, "sites": [["Co", "2a", 0, 0, 0], ["Co", "24g", 0.0915, 0.0915, 0.2823], ["Co", "24g", 0.141, 0.141, 0.5399], ["Ni", "8c", 0.3228, 0.3228, 0.3228]], "relaxed_in": "r²SCAN", "starting_structure": "a calculated one from the Open Quantum Materials Database"}, "values": {"mean_charges_e": {"Co": 0.01, "Ni": -0.05}, "charges_of_unlike_sites_e": {"Co1": 0.25, "Co2": -0.05, "Co3": 0.04}, "mean_basin_volumes_Å3": {"Co": 10.8, "Ni": 11.3}}, "ground_state": {"method": "r²SCAN", "program": "our DFT code", "energy_above_hull_meV_per_atom": 72, "magnetic_order": "ferromagnetic"}, "run_times": {"this_property": ["Our DFT code, r²SCAN single point with Bader charges (29 atoms, 7×7×7 k-mesh, spin-polarised): 3.2 min on 16 vCPUs (Intel Xeon)."]}}